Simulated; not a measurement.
{"material": "amorphous SiO₂/largely crystalline HfO₂ with an oxide layer of 50% Lu and 50% Mg", "family": "dipole layers between amorphous silica and largely crystalline hafnia", "design": {"dopant": "Mg", "codopant": "Lu", "share": 50}, "added_cations_1e14_per_cm2": {"Lu": 3.63, "Mg": 3.63}, "method": "Learned potentials made this structure. NEP89 quenched the two films, and PET-MAD relaxed them, and then, with every mass set to 25 u, melted the middle of the stack at 5000 K, held it at 3200 K for 4.5 ps, cooled it to 1400 K in 9 ps and then to 100 K, and relaxed it. r²SCAN at 500 eV (PAW, Γ point, dipole correction) then relaxed it for up to 12 steps, towards 0.12 eV/Å. Atoms tagged 0 stayed where the potentials put them, and those tagged 2 moved as one body. The undoped stacks' and crystalline oxides' values were calculated beforehand in the DFT code, with the same PAW files. A threshold shift is the vacuum step of a blank, which is the same stack with a layer of HfO₂, less this stack's.", "check_against_measurements": "This method missed its check: for six elements, differences between mean shifts were 0.32 V off, where 0.25 was allowed and predicting no change gives 0.44. That supports a large change's direction, and not its size. The other quantities are unchecked. No measured shift was compared for Lu.", "limits": "There is no silicon channel, gate metal or fixed charge, and the layer was put at the interface by hand. The potentials have no explicit long-range electrostatics. PET-MAD's energies favour large dipoles more than r²SCAN's do, so it probably exaggerates differences between layers. The slab's free faces can set its gap. The melt's height is fixed by an assumed volume for each oxide, which the added thickness mostly repeats.", "note": "This is one small glass. Its step scatters from glass to glass by 0.6 to 1.2 V, depending on the layer, so only the mean of many is a prediction. A state's shares are as the DFT code divides it among the atoms, and another division would give other shares.", "zero_of_the_shifts": "The blank only adds HfO₂ to HfO₂, which should shift nothing, yet its vacuum step lies 0.26 ± 0.05 V from that of the stack with no layer, for an unknown cause. So the zero of these shifts is unsure by about that much, and those from the blank were mostly more negative than the measured ones.", "threshold_shift_of_all_cells_V": {"mean": -0.289, "standard_error": 0.077, "cells": 128, "mean_from_the_stack_with_no_layer": -0.025}, "r2SCAN": {"vacuum_step_hafnia_less_silica_eV": -1.17, "slab_gap_eV": 3.558, "highest_filled_state_shares": {"O": 0.92, "Si": 0.01, "Hf": 0.01, "Mg": 0.03, "Lu": 0.04}, "lowest_empty_state_shares": {"O": 0.43, "Si": 0.01, "Hf": 0.55, "Mg": 0.0, "Lu": 0.0}, "threshold_shift_V": -0.457, "largest_force_left_eV_per_angstrom": 0.091, "dopants": {"Lu": {"effective_coordination_number": 5.04, "oxygen_bond_angstrom": 2.225, "share_of_its_oxygens_on_Si": 0.63, "share_of_its_oxygens_on_Hf": 0.42}, "Mg": {"effective_coordination_number": 3.95, "oxygen_bond_angstrom": 1.976, "share_of_its_oxygens_on_Si": 0.44, "share_of_its_oxygens_on_Hf": 0.62}}, "Si_O_Si_bridges": 38, "oxygens_on_one_Si": 20, "O_O_bonds": 0}, "structure_from_the_learned_potentials": {"cell_angstrom": [10.5, 10.5, 29.0], "elements": "O O O Si O Si Si Si O O O O O O Si O Si Si O O O O O O Si O Si O O Si Si Si O Si O O O Si Si O O O O O O O O Si O O O Si O Si O O O O O O Si O Si O Si O Si O Si O Si O O O O O O O Hf O O O O O O Hf Hf Hf O Hf O Hf O O Hf O O O O O O O O O O Hf O O Hf O O O O Hf O Hf Hf O O O O Hf O Hf O O Hf O O O Hf Hf O O Hf Hf Hf Hf O Hf Hf O O Hf O Mg O O Lu O O O O Lu Mg Mg Lu O Lu Mg O O", "tags": "101000111111111001111000110001010101111100111011101011100000001001110000112112112122122211111222121211211222112211112222212112211111212222212221111111111111111111", "positions_angstrom": [[6.096, 7.564, 14.154], [4.009, 0.845, 5.95], [1.924, 9.939, 11.686], [4.506, 9.771, 6.065], [3.148, 3.468, 6.417], [2.521, 4.906, 7.014], [3.053, 4.787, 9.952], [9.144, 2.982, 9.438], [8.079, 6.058, 18.788], [1.512, 3.239, 12.653], [7.865, 0.73, 11.25], [7.4, 8.946, 12.264], [1.544, 4.95, 10.544], [6.16, 6.86, 11.588], [10.379, 9.302, 16.184], [4.399, 2.02, 8.31], [7.486, 9.611, 6.256], [4.286, 1.967, 9.937], [4.098, 9.915, 12.948], [3.722, 0.528, 10.374], [7.498, 2.566, 12.854], [7.993, 0.663, 6.115], [10.472, 0.589, 6.499], [8.596, 8.468, 5.842], [6.451, 9.697, 19.38], [9.729, 2.781, 14.762], [9.773, 7.464, 6.398], [3.448, 8.718, 5.354], [9.188, 4.302, 8.527], [3.513, 9.829, 11.436], [3.411, 1.947, 7.012], [7.033, 7.469, 12.824], [0.634, 7.739, 5.508], [0.638, 3.904, 11.474], [2.069, 1.305, 7.67], [9.881, 9.925, 12.331], [6.022, 4.753, 14.127], [7.567, 9.693, 10.842], [5.66, 3.428, 15.083], [7.827, 3.211, 10.325], [2.666, 6.396, 6.306], [0.243, 10.16, 8.895], [8.612, 8.964, 9.879], [3.371, 3.241, 10.291], [4.574, 2.343, 14.686], [9.349, 5.873, 6.325], [6.144, 9.757, 10.028], [0.618, 9.028, 11.924], [0.383, 8.111, 10.563], [8.902, 1.745, 8.393], [5.599, 2.131, 10.877], [9.834, 4.478, 7.038], [4.092, 5.791, 10.656], [7.128, 2.187, 11.337], [10.436, 2.848, 10.409], [1.863, 9.152, 7.194], [10.144, 7.732, 7.974], [6.03, 9.548, 5.483], [9.42, 3.087, 6.233], [0.948, 4.583, 7.187], [9.185, 1.55, 6.793], [3.348, 5.159, 8.371], [4.976, 7.126, 10.508], [7.209, 9.273, 7.819], [2.166, 7.961, 6.079], [7.033, 2.757, 15.589], [10.092, 8.715, 9.287], [9.944, 4.736, 12.228], [1.078, 0.036, 7.555], [4.611, 9.432, 7.662], [5.838, 8.989, 8.617], [5.655, 7.423, 9.005], [10.41, 10.387, 15.023], [3.786, 10.247, 15.675], [1.603, 4.282, 23.594], [5.229, 2.316, 17.945], [8.147, 2.478, 18.678], [4.042, 0.773, 23.644], [1.311, 2.683, 19.361], [4.266, 5.816, 18.461], [1.638, 2.535, 21.637], [10.477, 2.464, 17.811], [1.602, 0.782, 23.59], [6.855, 7.776, 23.595], [0.612, 5.523, 14.725], [5.48, 4.276, 22.121], [0.231, 4.278, 22.119], [8.148, 6.025, 23.219], [8.622, 0.833, 16.728], [3.786, 3.81, 17.761], [3.155, 7.847, 20.36], [1.533, 6.328, 16.377], [3.399, 6.995, 15.308], [4.045, 4.275, 23.645], [5.479, 0.774, 22.122], [9.292, 0.778, 23.646], [2.019, 7.233, 18.182], [1.64, 9.526, 21.636], [2.689, 2.075, 17.862], [9.295, 4.277, 23.644], [0.5, 0.817, 19.942], [0.334, 4.355, 19.98], [9.611, 2.529, 21.829], [0.239, 9.75, 17.752], [2.882, 4.027, 19.558], [8.146, 9.524, 23.22], [9.616, 9.53, 21.831], [4.363, 2.524, 21.831], [6.455, 2.489, 19.531], [2.326, 4.43, 16.484], [6.89, 6.027, 21.635], [9.614, 6.027, 21.825], [5.953, 8.148, 19.791], [1.744, 8.997, 19.485], [6.395, 6.823, 17.035], [2.602, 6.132, 19.731], [8.145, 2.526, 23.221], [4.364, 9.524, 21.828], [6.891, 9.521, 21.638], [6.854, 4.279, 23.591], [1.604, 7.775, 23.588], [4.133, 0.547, 17.436], [1.641, 6.023, 21.632], [8.782, 2.853, 16.562], [8.046, 9.956, 19.224], [4.365, 6.024, 21.828], [0.229, 0.78, 22.121], [6.984, 0.003, 14.563], [5.748, 0.592, 20.005], [5.846, 4.342, 19.922], [9.469, 0.66, 18.544], [5.267, 6.313, 15.414], [9.296, 7.775, 23.641], [0.291, 7.649, 20.061], [0.232, 7.776, 22.116], [5.483, 7.774, 22.121], [2.896, 6.024, 23.217], [2.894, 2.526, 23.22], [4.044, 7.774, 23.645], [8.522, 6.545, 16.873], [2.896, 9.523, 23.219], [6.888, 2.525, 21.638], [6.852, 0.775, 23.591], [6.122, 6.268, 19.107], [8.899, 8.497, 16.289], [10.381, 6.451, 13.106], [8.338, 6.591, 13.241], [1.066, 8.248, 15.807], [2.663, 8.866, 14.421], [10.334, 6.075, 17.49], [1.097, 7.956, 13.06], [8.412, 4.884, 15.876], [5.091, 4.427, 16.297], [8.795, 0.629, 13.714], [9.871, 5.999, 19.541], [7.327, 9.888, 16.332], [1.243, 3.526, 14.665], [3.972, 8.378, 10.827], [8.273, 4.373, 13.702], [5.117, 0.485, 14.244], [5.925, 9.918, 17.787], [3.17, 10.07, 18.722]]}, "structure_after_r2SCAN": {"cell_angstrom": [10.5, 10.5, 29.0], "elements": "O O O Si O Si Si Si O O O O O O Si O Si Si O O O O O O Si O Si O O Si Si Si O Si O O O Si Si O O O O O O O O Si O O O Si O Si O O O O O O Si O Si O Si O Si O Si O Si O O O O O O O Hf O O O O O O Hf Hf Hf O Hf O Hf O O Hf O O O O O O O O O O Hf O O Hf O O O O Hf O Hf Hf O O O O Hf O Hf O O Hf O O O Hf Hf O O Hf Hf Hf Hf O Hf Hf O O Hf O Mg O O Lu O O O O Lu Mg Mg Lu O Lu Mg O O", "tags": "101000111111111001111000110001010101111100111011101011100000001001110000112112112122122211111222121211211222112211112222212112211111212222212221111111111111111111", "positions_angstrom": [[6.124, 7.669, 14.152], [4.009, 0.845, 5.95], [2.029, 9.846, 11.979], [4.506, 9.771, 6.065], [3.148, 3.468, 6.417], [2.521, 4.906, 7.014], [3.046, 4.781, 9.947], [9.116, 2.983, 9.427], [7.982, 6.092, 18.606], [1.447, 3.248, 12.616], [7.868, 0.76, 11.146], [7.458, 8.984, 12.243], [1.53, 4.956, 10.517], [6.117, 6.931, 11.592], [10.312, 9.352, 16.028], [4.399, 2.02, 8.31], [7.486, 9.611, 6.256], [4.223, 1.94, 9.921], [4.304, 9.921, 12.845], [3.601, 0.51, 10.336], [7.412, 2.579, 12.773], [7.993, 0.663, 6.115], [10.472, 0.589, 6.499], [8.596, 8.468, 5.842], [6.276, 9.768, 19.211], [9.612, 2.802, 14.607], [9.773, 7.464, 6.398], [3.448, 8.718, 5.354], [9.188, 4.302, 8.527], [3.57, 9.813, 11.424], [3.411, 1.947, 7.012], [7.018, 7.533, 12.806], [0.634, 7.739, 5.508], [0.598, 3.915, 11.424], [2.069, 1.305, 7.67], [9.906, 10.055, 12.173], [5.943, 4.864, 14.009], [7.592, 9.704, 10.81], [5.539, 3.547, 14.947], [7.768, 3.225, 10.265], [2.666, 6.396, 6.306], [0.243, 10.16, 8.895], [8.619, 8.921, 9.865], [3.33, 3.227, 10.277], [4.456, 2.481, 14.503], [9.349, 5.873, 6.325], [6.14, 9.749, 10.031], [0.594, 9.053, 11.916], [0.472, 8.162, 10.528], [8.902, 1.745, 8.393], [5.545, 2.067, 10.841], [9.834, 4.478, 7.038], [4.1, 5.769, 10.657], [7.076, 2.181, 11.262], [10.413, 2.83, 10.382], [1.863, 9.152, 7.194], [10.144, 7.732, 7.974], [6.03, 9.548, 5.483], [9.42, 3.087, 6.233], [0.948, 4.583, 7.187], [9.185, 1.55, 6.793], [3.348, 5.159, 8.371], [4.952, 7.124, 10.488], [7.209, 9.273, 7.819], [2.166, 7.961, 6.079], [6.896, 2.851, 15.461], [10.105, 8.716, 9.28], [9.875, 4.745, 12.117], [1.078, 0.036, 7.555], [4.611, 9.432, 7.662], [5.838, 8.989, 8.617], [5.655, 7.423, 9.005], [10.428, 10.454, 14.886], [3.664, 10.408, 15.501], [1.344, 4.369, 23.387], [5.114, 2.373, 17.755], [8.021, 2.532, 18.495], [3.783, 0.86, 23.437], [1.14, 2.771, 19.18], [4.177, 5.925, 18.326], [1.38, 2.622, 21.431], [10.358, 2.517, 17.601], [1.343, 0.869, 23.384], [6.596, 7.863, 23.388], [0.551, 5.507, 14.624], [5.221, 4.363, 21.914], [-0.027, 4.365, 21.912], [7.889, 6.112, 23.012], [8.516, 0.87, 16.528], [3.703, 3.891, 17.678], [2.934, 7.981, 20.274], [1.466, 6.398, 16.225], [3.314, 7.099, 15.155], [3.786, 4.362, 23.438], [5.221, 0.861, 21.915], [9.034, 0.865, 23.44], [1.869, 7.253, 18.092], [1.382, 9.613, 21.43], [2.585, 2.158, 17.751], [9.037, 4.364, 23.438], [0.316, 0.903, 19.756], [0.073, 4.378, 19.792], [9.352, 2.616, 21.622], [0.092, 9.794, 17.604], [2.693, 4.131, 19.428], [7.887, 9.612, 23.013], [9.357, 9.617, 21.624], [4.104, 2.612, 21.624], [6.324, 2.534, 19.331], [2.254, 4.508, 16.405], [6.631, 6.114, 21.429], [9.355, 6.114, 21.618], [5.776, 8.22, 19.602], [1.525, 9.076, 19.317], [6.302, 6.91, 16.916], [2.579, 6.238, 19.605], [7.886, 2.614, 23.015], [4.106, 9.611, 21.622], [6.632, 9.608, 21.431], [6.596, 4.366, 23.385], [1.345, 7.862, 23.381], [3.991, 0.608, 17.294], [1.382, 6.11, 21.426], [8.656, 2.906, 16.403], [7.87, 10.057, 19.071], [4.106, 6.111, 21.622], [-0.03, 0.867, 21.914], [6.94, 0.11, 14.416], [5.529, 0.662, 19.799], [5.664, 4.374, 19.69], [9.317, 0.71, 18.352], [5.166, 6.414, 15.306], [9.037, 7.862, 23.434], [0.004, 7.811, 19.866], [-0.027, 7.863, 21.91], [5.224, 7.861, 21.915], [2.637, 6.111, 23.01], [2.636, 2.613, 23.013], [3.786, 7.861, 23.438], [8.421, 6.606, 16.689], [2.637, 9.61, 23.012], [6.629, 2.612, 21.432], [6.593, 0.862, 23.385], [6.053, 6.336, 18.964], [8.83, 8.552, 16.077], [10.302, 6.427, 13.033], [8.297, 6.608, 13.182], [1.033, 8.327, 15.707], [2.577, 9.005, 14.244], [10.229, 6.186, 17.29], [0.908, 7.962, 13.072], [8.34, 4.926, 15.737], [4.969, 4.528, 16.171], [8.78, 0.715, 13.622], [9.784, 6.091, 19.308], [7.212, 9.908, 16.149], [1.169, 3.498, 14.634], [3.91, 8.361, 10.756], [8.189, 4.395, 13.583], [5.097, 0.639, 14.125], [5.785, 9.974, 17.605], [2.97, 10.076, 18.484]]}, "run_times": ["melt and quench of 2 cells with the learned potential PET-MAD, 64 runs (162 atoms): 2,270 to 4,951 s each on 4 vCPUs (AMD EPYC, Intel Xeon).", "r²SCAN relaxation, 128 runs (162 atoms): 87 to 965 s each on 16 vCPUs (AMD EPYC, Intel Xeon).", "HSE06 single point, 4 runs (162 atoms): 624 to 1,263 s each on 16 vCPUs (AMD EPYC, Intel Xeon)."]}